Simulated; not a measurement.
{"formula": "Cs2NdTmSe4", "space_group": "P2/m", "property": "band gap", "method": {"name": "HSE06, without phonons or spin–orbit coupling", "program": "our DFT code", "known_error": "In our tests on six semiconductors with 4f electrons in the core, HSE06's gap was narrower than the measured one, mostly an edge of absorption, by 0.35 eV on average and by up to 0.6."}, "notes": ["Real 4f levels can lie within the gap, and absorb light below it.", "The remaining notes are on the crystal's structure and ground state.", "Nd and Tm are calculated as trivalent, with their 4f electrons held in the core, so those moments and levels are left out. Their PAW files are pslibrary's, regenerated with an added f projector that was set by agreement with VASP.", "Tm's empty 4f level may really lie below the conduction band, and narrow the gap."], "values": {"band_gap_eV": 2.53, "gap_type": "direct", "valence_top_at": "Γ", "conduction_bottom_at": "Γ", "least_direct_gap_eV": 2.53}, "structure": {"cell": {"a": 7.365, "b": 4.248, "c": 8.677, "beta": 106.39}, "sites": [["Cs", "1a", 0, 0, 0], ["Cs", "1e", 0.5, 0.5, 0], ["Nd", "1f", 0, 0.5, 0.5], ["Tm", "1g", 0.5, 0, 0.5], ["Se", "2m", 0.2409, 0, 0.6902], ["Se", "2n", 0.2816, 0.5, 0.3141]], "relaxed_in": "r²SCAN+rVV10", "starting_structure": "a calculated one from the Alexandria database"}, "ground_state": {"method": "r²SCAN+rVV10", "program": "our DFT code", "energy_above_hull_meV_per_atom": 10, "band_gap_eV": 2.05, "magnetic_order_without_4f_moments": "none"}, "run_times": {"this_property": ["Our DFT code, HSE06 single point with band energies (8 atoms, 48 k-points, bands at 4 k-points): 2.5 min on 16 vCPUs (Intel Xeon)."]}}